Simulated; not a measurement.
{"step": "cyclo[CCHCHCHCH]* → cyclo[CCCHCHCH]* + H*", "face": "Ti₅Si₃(0001)", "about": "Part of a network of reactions for the thermal atomic layer deposition of Ti5Si3 on itself. The slab was cut from the crystal at rev-vdW-DF2's lattice (a = 7.444, c = 5.105 Å), and is 7.7 Å thick, with its lowest 53% of atoms held and Si and Ti outermost. In rev-vdW-DF2 it had the lowest surface energy of 13 endings of 3 low-index faces that aren't polar, each in its smallest cell, at chemical potentials midway between those of the film's equilibria with its two neighbouring solids. It's a magnet in rev-vdW-DF2, with up to 0.3 μB on an atom, and the learned potentials that proposed its structures take no spin. In rev-vdW-DF2's tests of this slab with Cl, CO and an adatom, a finer k-mesh than the energies' moved an energy of adsorption by up to 0.005 eV (0.2%), and more held layers by 0.08 eV (3.8%), where the percentages are of those energies' mean size. The moments lie in the slab's held underside, and the calculated crystal has none. They vary by a few μB a cell with the method and the k-mesh, at little cost in energy. r²SCAN+rVV10 would make the clean slab a stronger magnet, and 10 meV an atom lower than without spin, but that state isn't used.", "method": "Plane-wave PAW DFT in our DFT code. rev-vdW-DF2 made the structures and vibrations, from starts that learned potentials proposed, and r²SCAN+rVV10, optB88-vdW and RPBE are single points on those structures. optB88-vdW is close kin to rev-vdW-DF2, so their agreement shows little, and RPBE has no dispersion, so it binds large fragments too weakly. A star marks what is adsorbed. Each fragment is alone in its cell on a clean face, where a film that grows is crowded and rough. Energies are electronic, with no zero-point energy unless they say so. The slab is Ti54Si36, with its lowest 48 atoms held, in a cell of 1.44 nm² by 25 Å, with a dipole correction. Its k-mesh is 2×2 shifted for structures and 3×3 shifted for energies, which are extrapolated from a Gaussian smearing of 0.2 eV. Each energy had a search for lower electronic states. rev-vdW-DF2's also tested for a magnet, and the other methods have spin only where it found one. Wavenumbers are with the slab held still, so by the reduced mass the stretch of a bond to one of its atoms is too low, by up to about half where that atom is much the lighter. Reactants and products are each at their lowest found, and apart, from runs that aren't among those timed here. Atoms count as bonded within 1.22 times the sum of their covalent radii plus 0.1 Å, and hollows of different stacking aren't told apart.", "search": "The learned potential PET-MAD began 18 scans and 40 guesses with the bonds half made, and refined the lowest, which it also tried at 24 other places. Another learned potential climbed from 32 copies of the lowest tops. DFT tried 1 of the lowest paths, and a lower one may exist. Moves between sites and conformers are taken to be faster than the step. One calculator jumped between all these structures, which is the likely cause of any warning on its trajectory's energy.", "known_errors": ["Against 15 barriers of small molecules on Ru, Rh, Ir and NiAl, derived from measurements (three are those of functionals that match molecular beams, one of them RPBE), the mean absolute error was 0.41 eV (46% of the mean size) in rev-vdW-DF2, 0.50 (55%) in r²SCAN+rVV10, 0.35 (39%) in optB88-vdW and 0.16 (18%) in RPBE. On average rev-vdW-DF2 put the 7 from the gas 0.56 eV (77%) too low, the 5 splittings on the surface 0.29 eV (31%) too low and the 3 recombinations 0.28 eV (22%) too high. In rev-vdW-DF2, 29 differences between them of over 0.2 eV (0.87 on average) were 58% off, and 86% had the right sign. So rev-vdW-DF2 missed our pass mark (0.2 eV and 25%, with differences under 50% off and 85% right in sign). RPBE met it. Trends between faces are barely tested. No measured case had a halogen, a precursor or a large ligand, or was on Mo or a silicide.", "A random 162 steps were searched again on PET-MAD alone, about three times as hard and from another seed. In rev-vdW-DF2 its top was over 0.1 eV lower (about 14% of a typical barrier) in 24, and that much higher in 11. Only 10 of the lower ones were converged saddles that lead to the products, and those were at most 0.5 eV lower.", "As a test of the program alone, VASP made r²SCAN+rVV10 single points on the same structures for 1099 steps of smaller fragments without spin. Its barriers differed from our DFT code's by a mean 0.004 eV (0.6% of their mean size), and by at most 0.03."], "outcome": "The top is a saddle that was converged on DFT's forces, with a negative curvature along its mode. DFT relaxations from its two sides gave the structures before and after it. Those could stop at 0.05 eV/Å, so either may be a shelf and no true minimum.", "top_above_the_reactants_eV": {"rev-vdW-DF2": 0.3, "r²SCAN+rVV10": 0.31, "optB88-vdW": 0.34, "RPBE": 0.37, "range": "0.07 eV, 21% of their mean size (0.04 eV without RPBE)"}, "reaction_energy_eV": {"rev-vdW-DF2": -1.62, "r²SCAN+rVV10": -1.73, "optB88-vdW": -1.61, "RPBE": -1.49, "range": "0.24 eV, 15% of their mean size (0.12 eV without RPBE)", "signs": "agree"}, "rates": {"about": "By transition-state theory, at kT/h over the highest in free energy of the top and the two sides, with no tunnelling, diffusion or count of equivalent paths. Where two fragments meet, a constant is per site, and is to be multiplied by both coverages. The adsorbate's atoms vibrate harmonically on a rigid slab, with imaginary modes and those under 50 cm⁻¹ raised to that, which understates the entropy of what is loosely bound.", "°C": [200, 300, 400], "forward": {"rev-vdW-DF2_zero_point_change_to_the_top_eV": -0.13, "rev-vdW-DF2_prefactor_over_the_top_at_300_°C_per_s": "4.5e+12", "log10_rate_constant_per_s": {"rev-vdW-DF2": [10.9, 11.2, 11.5], "r²SCAN+rVV10": [10.7, 11.1, 11.4], "optB88-vdW": [10.4, 10.8, 11.1], "RPBE": [10.1, 10.6, 10.9], "range": [0.8, 0.6, 0.6], "range_without_RPBE": [0.5, 0.4, 0.4]}}, "backward": {"rev-vdW-DF2_zero_point_change_to_the_top_eV": -0.05, "rev-vdW-DF2_prefactor_over_the_top_at_300_°C_per_s": "1.3e+13", "log10_rate_constant_per_s": {"rev-vdW-DF2": [-6.8, -3.2, -0.8], "r²SCAN+rVV10": [-8.1, -4.3, -1.7], "optB88-vdW": [-7.2, -3.6, -1.0], "RPBE": [-6.2, -2.7, -0.3], "range": [1.9, 1.6, 1.4], "range_without_RPBE": [1.3, 1.1, 0.9]}}}, "in_rev-vdW-DF2": {"apart": {"cyclo[CCHCHCHCH]*": "C to 3 Ti; C to 2 Ti (×2); C to 1 Ti (×2)", "cyclo[CCCHCHCH]*": "C to 3 Ti; C to 1 Si and 2 Ti; C to 1 Ti (×2); C to 2 Ti", "H*": "H to 3 Ti"}, "along_the_path": {"before": {"eV_against_the_top_on_the_structures_mesh": -0.16, "parting_C8–H9_Å": 1.15, "bonded": "C to 1 Si and 2 Ti; C to 1 Ti (×3); C to 3 Ti; H to 1 Ti"}, "top": {"eV_against_the_top_on_the_structures_mesh": 0.0, "parting_C8–H9_Å": 1.44, "bonded": "C to 1 Si and 2 Ti; C to 1 Ti (×3); C to 3 Ti; H to 2 Ti"}, "after": {"eV_against_the_top_on_the_structures_mesh": -0.59, "parting_C8–H9_Å": 3.15, "bonded": "C to 1 Si and 2 Ti; C to 1 Ti (×2); C to 2 Ti; C to 3 Ti; H to 1 Si and 2 Ti"}}, "at_the_top": {"bonds_to_the_slab_Å": {"C1–Si(s)": [1.97], "C1–Ti(s)": [2.2, 2.29], "C2–Ti(s)": [2.41], "C4–Ti(s)": [2.5], "C6–Ti(s)": [2.42], "C8–Ti(s)": [2.18, 2.21, 2.34], "H9–Ti(s)": [1.95, 2.06]}, "own_bonds_Å": {"C1–C2": 1.44, "C2–H3": 1.09, "C2–C4": 1.41, "C4–H5": 1.09, "C4–C6": 1.42, "C6–H7": 1.09, "C1–C8": 1.47, "C6–C8": 1.43}, "bader_charge_e": "not given, as its basins were doubtful", "work_function_eV": {"clean": 4.54, "with_it": 4.21}, "d_band_centre_of_the_bonded_atoms_when_clean_eV": 0.95, "moment_of_the_cell_μB": {"clean": 2.07, "with_it": 1.72}, "largest_move_of_a_slab_atom_Å": 0.28, "wavenumbers_cm-1": "971i 141 164 194 270 324 389 561 626 772 794 811 837 862 928 986 1047 1077 1108 1161 1254 1299 1360 1386 3074 3124 3137", "structure_Å": "C1 0.00 0.00 1.31; C2 1.11 0.27 2.19; H3 1.46 1.27 2.45; C4 1.72 -0.94 2.55; H5 2.61 -1.06 3.17; C6 0.97 -2.02 1.99; H7 1.13 -3.07 2.22; C8 -0.08 -1.46 1.19; H9 -1.28 -2.25 0.99; Ti(s) -1.63 -0.70 -0.15; Ti(s) 1.67 -0.72 0.07; Si(s) -0.06 1.34 -0.13; Ti(s) -0.03 -3.26 -0.30"}}, "doubts": ["Some of these results are doubtful; see the notes after them."], "notes_on_the_results": {"doubts": ["cyclo[CCHCHCHCH]* has no spin in r²SCAN+rVV10, which would make the slab a stronger magnet. Its energy includes rev-vdW-DF2's change with spin less the clean slab's, of -0.02 eV.", "cyclo[CCHCHCHCH]* had the program's warning on its electronic state: unconfirmed state.", "cyclo[CCCHCHCH]* has no spin in r²SCAN+rVV10, which would make the slab a stronger magnet. Its energy includes rev-vdW-DF2's change with spin less the clean slab's, of -0.01 eV.", "cyclo[CCCHCHCH]* had the program's warning on its electronic state: unconfirmed state.", "H* has no spin in r²SCAN+rVV10, which would make the slab a stronger magnet. Its energy includes rev-vdW-DF2's change with spin less the clean slab's, of -0.03 eV.", "H* had the program's warning on its electronic state: changed order, unconfirmed state.", "The top has no spin in r²SCAN+rVV10, which would make the slab a stronger magnet. Its energy includes rev-vdW-DF2's change with spin less the clean slab's, of -0.02 eV.", "The top had the program's warning on its electronic state: unconfirmed state."]}, "run_times": ["a search for a fragment's poses with the learned potential PET-MAD (99 atoms): 854 s on 16 vCPUs (Intel Xeon).", "a search for a step's saddles with the learned potential PET-MAD (99 atoms): 844 s on 16 vCPUs (Intel Xeon).", "rev-vdW-DF2 search for a saddle and its ends in our DFT code, with the learned potential PET-MAD choosing the steps (99 atoms): 2,810 s on 16 vCPUs (Intel Xeon).", "rev-vdW-DF2 relaxation of a slab in our DFT code (90 atoms): 360 s on 16 vCPUs (AMD EPYC).", "rev-vdW-DF2 single point on a slab in our DFT code, with a search for lower electronic states, 5 runs (90 to 99 atoms): 38 to 9,352 s each on 16 vCPUs (AMD EPYC, Intel Xeon).", "r²SCAN+rVV10 single point on a slab in our DFT code, with a search for lower electronic states, 2 runs (90 to 99 atoms): 334 to 509 s each on 16 vCPUs (Intel Xeon).", "optB88-vdW single point on a slab in our DFT code, with a search for lower electronic states, 2 runs (90 to 99 atoms): 847 to 889 s each on 16 vCPUs (AMD EPYC).", "RPBE single point on a slab in our DFT code, with a search for lower electronic states, 2 runs (90 to 99 atoms): 1,175 to 1,245 s each on 16 vCPUs (AMD EPYC).", "searches for saddles and their ends with a learned potential, and not DFT (99 atoms): 24 s on one shared H100.", "rev-vdW-DF2 force constants of an adsorbate by finite differences in our DFT code, 2 runs (99 atoms): 1,750 to 2,013 s each on 16 vCPUs (Intel Xeon)."]}